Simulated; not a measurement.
{"formula": "BaBiSbO6", "space_group": "P-31c", "property": "lattice thermal conductivity", "of": {"temperature_K": 600}, "method": {"name": "the phonons' Boltzmann equation with three-phonon, four-phonon and isotope scattering, and wave-like tunnelling between branches, on forces from r²SCAN", "program": "The DFT code, phono3py 4.13 and FourPhonon 1.3, with our own scripts for the force constants", "known_error": "In our test of r²SCAN near 300 K on 44 crystals that are bonded in three dimensions, it lay typically 13% above single crystals' measured values and 50% above polycrystals', and one in ten was off by a factor of 2."}, "notes": ["Bi and Sb are ordered here on sites with like surroundings, over which a real sample may mix them at random. The conductivity is the ordered model's. Scattering by disorder is left out, so the disordered alloy's may be several times lower, above all where it mixes unlike masses.", "The conductivity is a mean over directions, for the perfect lattice as it is at 0 K, whether or not that survives to this temperature.", "The force constants were fitted to the forces in 78 randomly displaced supercells, with Born charges found by perturbation theory with r²SCAN.", "The strongest bonds set the cubic forces' share, which says little of a loosely held atom.", "The carriers' medians are weighted by the heat that each mode carries, and that of the free path needn't be the product of the other two. These medians follow whichever modes still carry the heat, so more scattering can raise them.", "Branches are counted from the lowest at each wavevector.", "The phonons' mesh has 405 wavevectors, and a listed mode's share of the heat is that of all its equivalent wavevectors together. The modes nearest Γ also stand for the longer waves that the mesh misses, so their shares, and those of the lowest frequencies, depend on the mesh.", "Tunnelling between branches is in the conductivity, and is left out of the shares of the heat and of the medians.", "Wavevectors q are in the reciprocal axes of the conventional cell.", "The vibrations are calculated without spin–orbit coupling, which can shift them with such heavy atoms.", "The remaining notes are on the crystal's structure and ground state.", "The gap in r²SCAN is typically 20 to 30% too narrow, by our tests."], "caution": "Some of these results are doubtful; see the notes after them.", "structure": {"cell": {"a": 5.469, "c": 11.574}, "sites": [["Ba", "2b", 0, 0, 0], ["Bi", "2c", "1/3", "2/3", 0.25], ["Sb", "2d", "2/3", "1/3", 0.25], ["O", "12i", 0.0149, 0.39, 0.6507]], "relaxed_in": "r²SCAN", "starting_structure": "a calculated one from the Alexandria database"}, "values": {"conductivity_W_per_m_K": 2.4, "conductivity_by_axis_W_per_m_K": {"a": 2.9, "b": 2.9, "c": 1.6}, "isotopically_pure_conductivity_W_per_m_K": 2.4, "conductivity_in_100_nm_grains_W_per_m_K": 2.0, "conductivity_by_axis_within_one_100_nm_grain_W_per_m_K": {"a": 2.5, "b": 2.5, "c": 1.2}, "frequency_below_which_heat_is_carried_in_100_nm_grains_cm-1": {"50%": 57, "90%": 232}, "percent_of_heat_by_the_lowest_three_branches_in_100_nm_grains": 43, "lattice_thermal_diffusivity_mm2_per_s": 1.0, "isochoric_heat_capacity_MJ_per_m3_K": 2.32, "heat_carriers": {"median_free_path_nm": 12, "median_speed_km_per_s": 2.2, "median_lifetime_ps": 5.7, "percent_of_heat_capacity_that_carries_half_the_heat": 2.0}, "frequency_below_which_heat_is_carried_cm-1": {"50%": 55, "90%": 219}, "percent_of_heat_by_frequency_cm-1": {"0 to 50": 47, "50 to 100": 33, "100 to 150": 7, "150 to 200": 1, "200 to 250": 6, "250 to 300": 1, "over 300": 4}, "percent_of_heat_by_branch": {"1": 14, "2": 17, "3": 17, "4": 12, "5": 9, "6": 4, "7 to 54": 26}, "modes_that_carry_the_most_heat": [{"branch": 3, "at": "q = (1/9, 0, 0)", "equivalent_wavevectors": 6, "frequency_cm-1": 42, "speed_km_per_s": 5.2, "lifetime_ps": 14, "percent_of_heat": 7.0}, {"branch": 4, "at": "q = (1/9, 0, 1/5)", "equivalent_wavevectors": 12, "frequency_cm-1": 46, "speed_km_per_s": 4.6, "lifetime_ps": 7.0, "percent_of_heat": 4.4}, {"branch": 3, "at": "q = (0, 0, 1/5)", "equivalent_wavevectors": 2, "frequency_cm-1": 22, "speed_km_per_s": 3.7, "lifetime_ps": 56, "percent_of_heat": 3.6}, {"branch": 1, "at": "q = (1/9, 0, 1/5)", "equivalent_wavevectors": 12, "frequency_cm-1": 22, "speed_km_per_s": 2.5, "lifetime_ps": 19, "percent_of_heat": 3.5}, {"branch": 2, "at": "q = (1/9, 0, 1/5)", "equivalent_wavevectors": 12, "frequency_cm-1": 24, "speed_km_per_s": 2.8, "lifetime_ps": 14, "percent_of_heat": 3.2}, {"branch": 5, "at": "q = (1/9, 0, 2/5)", "equivalent_wavevectors": 12, "frequency_cm-1": 55, "speed_km_per_s": 3.8, "lifetime_ps": 5.5, "percent_of_heat": 1.9}, {"branch": 2, "at": "q = (1/9, 0, 0)", "equivalent_wavevectors": 6, "frequency_cm-1": 23, "speed_km_per_s": 2.9, "lifetime_ps": 11, "percent_of_heat": 1.7}, {"branch": 5, "at": "q = (1/9, 1/9, 0)", "equivalent_wavevectors": 6, "frequency_cm-1": 70, "speed_km_per_s": 4.4, "lifetime_ps": 6.2, "percent_of_heat": 1.5}], "heat_capacity_weighted_anharmonic_linewidth_percent_of_frequency": 2.7, "cubic_forces_at_classical_thermal_displacements_percent_of_harmonic": 20, "four_phonon_percent_of_heat_carrying_phonons_scattering": 12, "tunnelling_percent_of_conductivity": 12}, "ground_state": {"method": "r²SCAN", "program": "dft", "energy_above_hull_meV_per_atom": 3, "magnetic_order": "none"}, "notes_on_the_results": {"notes": ["The conductivity would be 13% higher without four-phonon scattering, and unchanged in the relaxation-time approximation.", "Our own correction for the longest sound waves, which phono3py's mesh samples poorly, gives 9% of the conductivity.", "The grains' walls are taken to scatter every phonon. The conductivity in grains includes 0.29 W/(m K) of tunnelling, which was calculated again with the walls' scattering added to the modes' widths. The values by axis within one grain include tunnelling.", "Tunnelling isn't calculated again for the mean values without four-phonon scattering and with one isotope of each element, but is held at 0.29 W/(m K).", "By the fitted force constants, the lowest optical mode at Γ is 49 cm⁻¹, moving the atoms mostly perpendicular to c, with 50% of its kinetic energy on Bi, 28% on Sb and 22% on O; and the lowest mode of the waves that double the cell, at A, is 31 cm⁻¹, moving the atoms mostly perpendicular to c, with 39% of its kinetic energy on Bi, 23% on Sb, 20% on Ba and 18% on O. Under 40 cm⁻¹ the fit can be off by tens of cm⁻¹, and can hide a weak instability. A mode can be low because its atoms are heavy, so these shares needn't show which atom is held most loosely.", "A separate calculation of its harmonic spectrum, by frozen waves, found no imaginary mode at its own wavevectors."]}, "run_times": {"this_property": ["Drawing of randomly displaced supercells: 1 s on 4 vCPUs (AMD EPYC).", "r²SCAN single point, 72 runs: from 6 s (72 atoms, 3 k-points) to 26 s (90 atoms, 6 k-points) on 16 vCPUs (AMD EPYC), summing to 15 min.", "r²SCAN single point, 10 runs (54 atoms): from 15 s (3 k-points) to 21 s (4 k-points) on 4 vCPUs (AMD EPYC), summing to 3.0 min.", "r²SCAN DFPT permittivity and Born charges with their ground state (18 atoms, 75 k-points, further k-points of its own for the field's response): 16 s on 16 vCPUs (AMD EPYC).", "phono3py and FourPhonon, phonon Boltzmann transport with three-phonon scattering and randomly sampled four-phonon processes, after a fit of force constants to given forces (18 atoms, 405 three-phonon q-points): 3.5 min on 16 vCPUs (AMD EPYC).", "Together these used 5.1 vCPU-hours."]}}